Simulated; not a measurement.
{"formula": "BiSnBS4", "space_group": "P2_1", "property": "point defect", "of": {"defect": "Zr on Bi's site"}, "method": {"name": "HSE06 supercell at one k-point, with the atoms held where r²SCAN+rVV10 left them after a search in PBEsol, and corrected for its size", "program": "VASP 6.6.1, with our DFT code for the band gap and the permittivities, and pydefect 0.10.1 for the correction"}, "notes": ["Charges from +1 to −3 were calculated, in a supercell of 56 atoms whose images lie 11.2 Å apart. There, at one mean-value k-point, away from Γ, VASP relaxed 20 defect structures with PBEsol, and then, with r²SCAN+rVV10, the best at each charge that the defect held. A relaxation stops, often at its first step in the second functional, once it is predicted to gain under 4 meV more in the first or 8 meV in the second, and that gain is counted. One that runs out of steps may have up to 50 meV left. The size correction (after Kumagai and Oba) uses a static permittivity of 11 to 56 by axis.", "Each charge's spin was chosen at a k-point that splits degenerate levels, and in PBEsol unless another came close there, so a higher one may be the true one. Only the nearest neighbours are listed, so longer bonds may be left out.", "The remaining notes are on the crystal's structure and ground state.", "Without spin–orbit coupling, the gap in r²SCAN+rVV10 of a compound of Pb, Bi or Po can be far wider than the real one, as it is in PbTe and Bi₂Te₃.", "With spin–orbit coupling a gap in r²SCAN+rVV10 is usually too narrow, so it needn't be nearer the real one than the gap without."], "caution": "Some of these results are doubtful; see the notes after them.", "structure": {"cell": {"a": 5.979, "b": 6.267, "c": 9.124, "beta": 107.63}, "sites": [["Bi", "2a", 0.1919, 0, 0.355], ["Sn", "2a", 0.2301, 0.0724, 0.9426], ["B", "2a", 0.3468, 0.4963, 0.3032], ["S", "2a", 0.0651, 0.4929, 0.3398], ["S", "2a", 0.0967, 0.4801, 0.9218], ["S", "2a", 0.4931, 0.251, 0.2826], ["S", "2a", 0.5035, 0.7403, 0.2988]], "relaxed_in": "r²SCAN+rVV10", "starting_structure": "a guess, made by putting other elements into another crystal's structure, and relaxing or resizing it with learned potentials"}, "values": {"host_band_gap_eV": 2.05, "stable_charges": [1, 0, -1, -2], "transition_levels": [{"charges": "+1/0", "above_valence_band_eV": 1.45, "below_conduction_band_eV": 0.61}, {"charges": "0/-1", "above_valence_band_eV": 1.66, "below_conduction_band_eV": 0.39}, {"charges": "-1/-2", "above_valence_band_eV": 1.93, "below_conduction_band_eV": 0.12}]}, "ground_state": {"method": "r²SCAN+rVV10", "program": "our DFT code", "energy_above_hull_meV_per_atom": 0, "magnetic_order": "none"}, "notes_on_the_results": {"notes": ["VASP then ran HSE06 on six of the defect's structures and on the perfect cell, with the atoms held. Those are the states that were stable in r²SCAN or might become so, with any other spin that lay lowest in PBEsol but that neither of the two could hold, and the hybrid hasn't tested any other charge. The valence-band top is the perfect cell's highest level, moved by r²SCAN's step from its k-point to the true top, and the gap of 2.1 eV is HSE06's by our DFT code. These values leave out spin–orbit coupling, which narrows the ground state's gap by 0.18 eV.", "As the Fermi level rises through the gap, the defect's charge goes from +1 to 0, then −1, then −2. (+1/0) lies 1.45 eV above the valence-band top and 0.61 eV below the conduction-band bottom. (0/−1) lies 1.66 eV above the valence-band top and 0.39 eV below the conduction-band bottom. (−1/−2) lies 1.93 eV above the valence-band top and 0.12 eV below the conduction-band bottom.", "Counting from the valence-band top, the study from r²SCAN+rVV10's energies, in the same gap, has (+1/0) at 1.32 eV; (0/−1) unsettled at 1.69 eV; (−1/−2) at 1.97 eV; (−2/−3) at 2.05 eV. That study's energy at a charge of 0 isn't plain r²SCAN's, whose self-interaction tends to spread a carrier. The trapped electron's energy is taken from its orbital, as calculated in the same structure without that carrier. Not all of that study's levels are settled.", "At a charge of +1, it has 6 S at 2.49 to 2.81 Å, where Bi had 3 S at 2.60 to 2.64 Å, and one S atom has moved 0.8 Å towards the defect's site. At a charge of 0, with one unpaired electron and 63% of the atoms' spin on one Zr, it has 6 S at 2.55 to 2.82 Å and 2 B at 2.72 to 3.09 Å, where Bi had 3 S at 2.60 to 2.64 Å, and lies 0.7 Å off the site. At a charge of −1, it has 1 B at 2.42 Å and 6 S at 2.56 to 2.79 Å, where Bi had 3 S at 2.60 to 2.64 Å, and lies 0.8 Å off the site, and one S atom has moved 0.7 Å towards the defect's site. At a charge of −2, with one unpaired electron and 67% of the atoms' spin on one Zr, it has 6 S at 2.54 to 2.72 Å and 2 B at 2.59 to 3.00 Å, where Bi had 3 S at 2.60 to 2.64 Å, and lies 0.7 Å off the site, and one Sn atom has moved 0.8 Å towards the defect's site.", "With self-interaction taken out, the study in r²SCAN traps an electron 0.74 eV from the conduction-band bottom, at a charge of 0. Methods can differ by half an eV or more on such a carrier, even on one structure.", "Where Zr has a partly filled d or f shell, its levels are less sure, since its structures and spins come from semilocal functionals, and a hybrid too can misplace such a shell. That near the conduction-band bottom, and at so high a charge, (−1/−2) may not lie in the gap at all, given the error of the correction for the cell's size.", "In r²SCAN another spin lay about as low at a charge of −1. The hybrid may not have been run with that spin, so such a charge may be more stable than it seems here.", "The charge 0 is stable by only 0.10 eV, which is within this method's error, so it may not be stable at all."], "on_the_method": {"known_error": "Twenty donors' levels were 0.13 eV from measured ones on average, but the eight deeper than 0.1 eV were 0.3 off and the worst 1.2."}}, "run_times": {"this_property": ["Our DFT code, r²SCAN single point, 2 runs (14 atoms): 10 s (30 k-points) and 26 s (120 k-points) on 4 vCPUs (AMD EPYC).", "Our DFT code, r²SCAN single point with band energies (14 atoms, 30 k-points, bands at 100 k-points): 16 s on 16 vCPUs (AMD EPYC).", "Our DFT code, r²SCAN single point with band energies, 2 runs (14 atoms, 30 k-points): 22 s (bands at 35 k-points) and 26 s (bands at 40 k-points) on 4 vCPUs (AMD EPYC).", "Our DFT code, HSE06 single point with band energies (14 atoms, 30 k-points, bands at 5 k-points): 88 s on 16 vCPUs (AMD EPYC).", "Our DFT code, r²SCAN single point with band energies (14 atoms, 60 k-points, bands at 4 k-points): 20 s on 4 vCPUs (AMD EPYC).", "Our DFT code, r²SCAN DFPT Γ-point phonons, permittivity and Born charges with their ground state (14 atoms, 60 k-points, further k-points of its own for the field's response): 61 s on 16 vCPUs (AMD EPYC).", "Our DFT code, r²SCAN DFPT Γ-point phonons with their ground state (14 atoms, 200 k-points): 87 s on 16 vCPUs (AMD EPYC).", "pydefect, finite-size charge corrections, 32 runs: 2 to 4 s each on 4 vCPUs (AMD EPYC), summing to 74 s.", "Its runs, timed or not, include those on the perfect crystal, and the semilocal search for the defect's structures."]}}